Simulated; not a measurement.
{"material": "A free film of tetragonal (P4₂/nmc) ZrO2 with (100) faces, 3 layers of cations thick, at its crystal's own lattice, bare", "series": ["A free film of tetragonal (P4₂/nmc) ZrO2 with (100) faces, at its crystal's own lattice, bare. What changes is the thickness.", "A free film of a compound in the phase tetragonal (P4₂/nmc) with (100) faces, 3 layers of cations thick, at its crystal's own lattice, bare. What changes is the compound.", "A free film of ZrO2 with faces that come from the fluorite cube's {110}, 3 layers of cations thick, at its crystal's own lattice, bare. What changes is the phase and its face."], "method": "Plane-wave PAW DFT in VASP 6.6.1, with static nuclei and a 600 eV cutoff, on a neutral periodic film of Zr6O12 with 14 Å of vacuum and a dipole correction. It was cut from the crystal's r²SCAN+rVV10 structure (indexed on a cell of 3.595, 3.595 and 5.204 Å at 90.0°, 90.0° and 90.0°), with a face of 5.204 × 7.189 Å at 90.0°. Energies are on a 2×1 k-mesh that is shifted off Γ. Levels are on a 2×2 one with Γ, which can miss a band's edge, and so are HSE06's energies, as differences from r²SCAN+rVV10's. One-shot HSE06 is HSE06's energy and levels on r²SCAN+rVV10's orbitals, without self-consistency. There is no vibrational energy, substrate or electrode. The learned potential PET-MAD, with an electrostatic term of ours, relaxed 205 arrangements of a face on 1 cut between the layers of cations, with the inside held, and then 26 whole films. It also relaxed 10 starts made from the forms that like films take at another thickness or strain, in a smaller cell or in a like compound. With steps from PET-MAD, r²SCAN+rVV10 relaxed 7 structures, and this is the lowest. The others ended +0.34, +0.34, +0.34, +0.34, +0.34 and +0.55 eV from it. One that only DFT keeps may have little or no barrier against leaving its phase. No larger cell was searched, and no other phase unless this film or a like one fell into it. Every atom was free, with no symmetry. The other functionals' values are single points on that structure and on its crystal's. By our own marks, a film keeps its phase if at most a twentieth of its middle layers' bonds break, as few are new, and as vectors they lie within 0.3 Å of the crystal's on average, and keep 40% of the differences between their lengths. A bond that moves by over 1.2 Å counts as broken.", "known_errors": ["r²SCAN+rVV10's bare surface energies, as means over Wulff shapes, against 17 measured on oxides, nearly all by calorimetry on powders: 28% off on average (our mark is 25%), and 7 are too large in size; the changes between them are 79% off (mark 50%), and 37 of 49 go the right way. This missed our marks. The measurements disagree too: monoclinic ZrO2 has 3.45 J/m² by its heat of solution (Radha et al., 2009), and 1.93 by that of adsorbing water (Drazin and Castro, 2015).", "r²SCAN+rVV10's shifts of the outer atoms, against 18 from diffraction on TiO2, Al2O3, MgO and ZnO: 64% off on average (our mark is 40%), and 12 are too large in size; 16 of 18 have the right sign. This missed our marks.", "The crystals' ionisation energies in HSE06, one-shot or self-consistent, against 9 from photoemission on oxides and GaN: 7% off on average (our mark is 10%), and 3 are too large in size; the changes between them are 71% off (mark 50%), and 24 of 27 go the right way. This missed our marks.", "A search with twice the effort, from another seed, found a lower form, by over 0.02 J/m², in 0 of 40 bare films that keep their phase. The largest gain was 0.00 J/m², or 0% of their mean surface energy.", "The records give the forms so found, but a film with no such start may have missed as much.", "In PBEsol, Quantum ESPRESSO's energies for each area differ from VASP's by 1.1% on average, in 82 of our bare films.", "On average over the 319 of our bare ZrO2 films that had both, one-shot HSE06 differs from self-consistent HSE06 by 0.2% in the energy for each area, +0.05 eV (+0.6%) in the ionisation energy and +0.12 eV (+2.4%) in the gap."], "doubts": ["Some of these results are doubtful; see the notes after them."], "thickness_at_the_crystal's_density_nm": 0.54, "r²SCAN+rVV10_phase": "Of the 16 bonds that its middle has as cut, it has broken 7, and it has made 0 new. As vectors they lie 1.13 Å from the crystal's, and have -71% of the differences between their lengths. The coordination there is 5.1. So it has left its phase, as it was cut.", "energies": {"about": "The film's energy over that of its crystal, for the area of its two faces, so it's their mean.", "excess_energy_J_per_m2": {"r²SCAN+rVV10": 1.603, "r²SCAN": 1.362, "PBEsol": 1.296, "LDA": 1.6, "one-shot HSE06": 1.225, "HSE06": 1.229, "spread_as_percent_of_the_main_value": 24}, "the_compound's_usual_phase": "monoclinic (P2₁/c)", "the_film's_energy_over_that_phase's_crystal_meV_per_cation": {"r²SCAN+rVV10": 1308.5, "r²SCAN": 1139.7, "PBEsol": 1087.3, "LDA": 1300.4, "one-shot HSE06": 1050.1, "HSE06": 1051.8}, "its_own_crystal's_part_of_that_meV_per_cation": {"r²SCAN+rVV10": 60.9, "r²SCAN": 79.8, "PBEsol": 78.7, "LDA": 54.7, "one-shot HSE06": 96.6, "HSE06": 95.3}}, "r²SCAN+rVV10_stress": {"about": "The film's stress beyond its crystal's, as the mean of its two faces. It's positive where a face would shrink, and x is along the cell's first axis.", "excess_stress_N_per_m": {"xx": 0.3, "yy": 3.51, "xy": -0.12}}, "levels_eV": {"the_top's_vacuum_over_the_bottom's": {"r²SCAN+rVV10": 0.09, "r²SCAN": 0.09, "PBEsol": 0.08, "LDA": 0.08, "HSE06": 0.09}, "about_the_edges": "Against the vacuum beside each face. The film's own edges are its last filled and first empty levels, wherever in the film they lie.", "the_film's_own_edges": {"r²SCAN+rVV10": {"top": {"ionisation_energy": 7.63, "electron_affinity": 3.24}, "bottom": {"ionisation_energy": 7.54, "electron_affinity": 3.15}, "gap": 4.39}, "one-shot HSE06": {"top": {"ionisation_energy": 8.38, "electron_affinity": 2.8}, "bottom": {"ionisation_energy": 8.29, "electron_affinity": 2.72}, "gap": 5.58}, "HSE06": {"top": {"ionisation_energy": 8.38, "electron_affinity": 2.9}, "bottom": {"ionisation_energy": 8.28, "electron_affinity": 2.81}, "gap": 5.47}}}, "r²SCAN+rVV10_structure": {"about": "Coordinations are Hoppe's effective ones, with their weighted bond lengths. An anion's charge is Bader's, with its hydrogens'. A face's anions are those down to 1.2 Å under its outer layer of cations.", "space_group_within_0.05_A": "P1", "its_cut_leaves_two_like_faces": true, "the_crystal": {"coordination": 6.7, "bond_A": 2.156, "bader_charge_e": 2.69, "anions": ["8 O on 4 cations at 2.23 Å, -1.34 e"]}, "layers_of_cations_from_the_top": {"coordination": [4.5, 5.1, 4.4], "bond_A": [2.052, 2.085, 2.044], "bader_charge_e": [2.59, 2.63, 2.59]}, "spacings_between_them_A": [1.646, 1.67], "their_changes_from_the_crystal's_percent": [-8.4, -7.1], "each_face's_anions_and_any_foreign_ones_inside": {"top": ["3 O on 2 cations at 1.97 Å, -1.24 e", "1 O on 3 cations at 2.14 Å, -1.34 e"], "bottom": ["3 O on 2 cations at 1.97 Å, -1.24 e", "1 O on 3 cations at 2.14 Å, -1.34 e"]}, "cell_A": [[5.204, 0.0, 0.0], [0.0, 7.189, 0.0], [0.0, 0.0, 19.2]], "fractional_positions": {"O": "0.3667 0.7820 0.6356; 0.8170 0.4697 0.6113; 0.3064 0.2853 0.6051; 0.8168 0.0684 0.5830; 0.6181 0.7564 0.5137; 0.1728 0.5574 0.4998; 0.2341 0.0564 0.4993; 0.6222 0.3643 0.4870; 0.8133 0.0455 0.4172; 0.3013 0.8261 0.3933; 0.8127 0.6451 0.3889; 0.3641 0.3291 0.3644", "Zr": "0.4535 0.0129 0.5875; 0.4719 0.5506 0.5842; 0.9634 0.3034 0.5414; 0.9607 0.8097 0.4589; 0.4685 0.5603 0.4156; 0.4492 0.0946 0.4107"}}, "notes_on_the_results": {"doubts": ["This film has left the phase that it was cut from, so its values are those of what it became, and its energy for each area isn't that phase's surface energy. "]}, "run_times": ["a crystal's r²SCAN+rVV10 relaxation in VASP, with steps from PET-MAD, 10 runs (12 to 24 atoms): 274 to 1,537 s each on 16 vCPUs (AMD EPYC, Intel Xeon).", "a search of the faces with the learned potential PET-MAD, 2 runs (18 atoms): 140 to 374 s each on 16 vCPUs (AMD EPYC, Intel Xeon).", "a film's r²SCAN+rVV10 relaxation in VASP, with steps from PET-MAD, 9 runs (18 atoms): 215 to 2,155 s each on 8 vCPUs (AMD EPYC, Intel Xeon).", "relaxations with the learned potential PET-MAD, 2 runs (18 atoms): 36 to 53 s each on 8 vCPUs (AMD EPYC).", "a film's single points in VASP, in r²SCAN+rVV10, r²SCAN, PBEsol and the LDA, with Bader's charges by critic2 (18 atoms): 321 s on 8 vCPUs (AMD EPYC).", "a film's one-shot HSE06 single point in VASP, after one in r²SCAN+rVV10 (18 atoms): 126 s on 16 vCPUs (AMD EPYC).", "a film's HSE06 single point in VASP, after one in r²SCAN+rVV10 (18 atoms): 676 s on 16 vCPUs (AMD EPYC).", "a crystal's single points in VASP, in r²SCAN+rVV10, r²SCAN, PBEsol and the LDA, with Bader's charges by critic2 (12 atoms): 193 s on 8 vCPUs (AMD EPYC).", "a crystal's one-shot HSE06 single point in VASP, after one in r²SCAN+rVV10, 3 runs (12 atoms): 183 to 250 s each on 8 vCPUs (AMD EPYC).", "a crystal's HSE06 single point in VASP, after one in r²SCAN+rVV10, 3 runs (12 atoms): 925 to 1,148 s each on 32 vCPUs (AMD EPYC).", "a crystal's single points in VASP, in r²SCAN+rVV10, r²SCAN, PBEsol and the LDA, with Bader's charges by critic2, 2 runs (12 atoms): 155 to 179 s each on 16 vCPUs (AMD EPYC).", "a crystal's r²SCAN+rVV10 relaxation in VASP, with steps from PET-MAD, 2 runs (12 atoms): 330 to 446 s each on 8 vCPUs (Intel Xeon)."]}